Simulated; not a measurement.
{"formula": "MoMn2GaN", "space_group": "P4/mmm", "property": "electric field gradients and quadrupole couplings", "method": {"name": "r²SCAN", "program": "dft", "known_error": "In our tests on 74 crystals, none a known magnet or with a U, 83 quadrupole couplings lay typically 10% from the measured ones, but small ones can be far off, and in four salts with nearly degenerate d orbitals Fe's Mössbauer splittings were mostly 1.6 to 3 times too large."}, "notes": ["The gradients are for atoms at rest. Vzz is the tensor's principal value of largest size. A coupling is the size of eQVzz/h, for the isotope's tabulated quadrupole moment Q (Stone, IAEA, INDC(NDS)-0833, 2021).", "The gradients are those of the magnetic state, whose order, uneven filling of the orbitals or slight distortion can give a site a gradient or an asymmetry that the structure's symmetry forbids. Where it makes a site's atoms differ, the largest is given. An NQR line leaves out the hyperfine field of that order, which would split it.", "The remaining notes are on the crystal's structure and ground state.", "r²SCAN can give a metal moments that are too large, or that the real one lacks, and can choose the wrong order."], "caution": "Some of these results are doubtful; see the notes after them.", "values": {"sites": {"Mo": {"Vzz_1e21_V_per_m2": -14.8, "asymmetry": 0.01, "isotope": "95Mo", "quadrupole_coupling_size_MHz": 7.87, "highest_NQR_line_MHz": 2.36}, "Mn": {"Vzz_1e21_V_per_m2": -6.59, "asymmetry": 0.24, "isotope": "55Mn", "quadrupole_coupling_size_MHz": 52.6, "highest_NQR_line_MHz": 15.6}, "Ga": {"Vzz_1e21_V_per_m2": 3.41, "asymmetry": 0.62, "Vzz_axis": "along c", "isotope": "69Ga", "quadrupole_coupling_size_MHz": 14.1, "highest_NQR_line_MHz": 7.49}, "N": {"Vzz_1e21_V_per_m2": -1.94, "asymmetry": 0.44, "isotope": "14N", "quadrupole_coupling_size_MHz": 0.961, "highest_NQR_line_MHz": 0.828}}}, "structure": {"cell": {"a": 3.93, "c": 4.1}, "sites": [["Mo", "1a", 0, 0, 0], ["Mn", "2e", 0, 0.5, 0.5], ["Ga", "1c", 0.5, 0.5, 0], ["N", "1b", 0, 0, 0.5]], "relaxed_in": "r²SCAN", "starting_structure": "a calculated one from the Alexandria database"}, "ground_state": {"method": "r²SCAN", "program": "dft", "energy_above_hull_meV_per_atom": 19, "magnetic_order": "antiferromagnetic"}, "notes_on_the_results": {"notes": ["By Löwdin's projections, Ga's p orbital along the axis of Vzz holds 0.92 electrons, and the two across it 0.89 each on average. These counts move charge from anions to cations, so they compare only between sites with like neighbours, and to about 0.03 electron. In our tests an imbalance of under 0.2 electron followed the gradient poorly.", "At Mo, Mn and N, a coarser mesh of k-points may change the gradient by up to a quarter, or by 0.04 × 10²¹ V/m² where it is small.", "The remaining notes are on the crystal's structure and ground state.", "In its magnetic order, a distortion strains the crystal by up to 0.3%, which is averaged out in the structure that is given."]}, "run_times": {"this_property": ["r²SCAN single point with electric field gradients, 2 runs (10 atoms, spin-polarised): 42 s (1,536 k-points) and 86 s (15×15×15 k-mesh) on 16 vCPUs (AMD EPYC).", "r²SCAN single point (10 atoms, 9×9×9 k-mesh, spin-polarised): 29 s on 16 vCPUs (AMD EPYC).", "Together these used 42 vCPU-minutes."]}}